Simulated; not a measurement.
{"formula": "Mn2ZnC", "space_group": "P6_3/mmc", "property": "magnetic ground state among collinear orders", "method": {"name": "r²SCAN", "program": "dft", "known_error": "On metals of V to Ni other than oxides and halides in our tests, it told rightly whether a magnet has a net moment or is an antiferromagnet in 82 of 96, made strong magnets' net moments 14% too large on average, and gave moments to 13 of 22 that have no magnetic order. Its competing phases and elements may have used any of our builds. Put on one zero, their energies agreed within 0.13 meV per atom in nine of ten, but about one magnetic run in fifty ended in another state."}, "notes": ["The moments are spins alone, and a site's is that within a sphere whose radius is about 0.4 of its atom's shortest bond.", "Plain r²SCAN's moments in the antiferromagnetic metals that we tested were about right where the measured ones are large, but 1 to 2 μB too high where those are about 2 μB or less. Plain r²SCAN also gives moments, small or large, to many metals that have no magnetic order."], "caution": "Some of these results are doubtful; see the notes after them.", "values": {"magnetic_order": "antiferromagnetic", "kind_of_order_is_decided_in_this_method": false, "net_moment_μB_per_formula_unit": 0.0, "site_moments_μB": {"Mn": [2.55, -2.55], "C": [0.29, -0.29]}, "list_of_orders": [{"order": "the ground state's order (spins opposed in none of the Mn–Mn pairs at 2.71 Å, none at 3.94 Å and all at 4.22 Å)", "energy_meV_per_magnetic_atom": -2.1}, {"order": "parallel spins", "energy_meV_per_magnetic_atom": 0}, {"order": "spins opposed in 1/3 of the Mn–Mn pairs at 2.71 Å, 2/3 at 3.94 Å and none at 4.22 Å", "energy_meV_per_magnetic_atom": 63}, {"order": "spins opposed in 2/3 of the Mn–Mn pairs at 2.71 Å, none at 3.94 Å and none at 4.22 Å", "energy_meV_per_magnetic_atom": 84}, {"order": "spins opposed in all of the Mn–Mn pairs at 2.71 Å, all at 3.94 Å and none at 4.22 Å", "energy_meV_per_magnetic_atom": 162}]}, "structure": {"cell": {"a": 2.872, "c": 12.804}, "sites": [["Mn", "4f", "1/3", "2/3", 0.5842], ["Zn", "2c", "1/3", "2/3", 0.25], ["C", "2a", 0, 0, 0]], "relaxed_in": "r²SCAN", "starting_structure": "a calculated one, made by putting other elements into a structure from the Materials Project or the Crystallography Open Database and relaxing it with the learned potential PET-OMat"}, "ground_state": {"method": "r²SCAN", "program": "dft", "energy_above_hull_meV_per_atom": 20}, "notes_on_the_results": {"notes": ["By their coarse meshes of k-points, the list's energies can be several meV off.", "The magnetic order is undecided, since the lowest states are too close to rank with confidence. One of them has a net moment of 4.9 μB per formula unit, and the values are for another. Spins are parallel out to 3.96 Å, and opposed in all of the Mn–Mn pairs at 4.24 Å and in none at 4.89 Å. The spins form (001) layers 2.2 to 4.2 Å apart, two up and two down.", "This is the lowest state found from 16 collinear starts. The list's distances and energies, per Mn, are from rougher runs with fewer k-points, on the structure relaxed from parallel spins. With the two compared states relaxed and with the full k-points, this state lies 3.4 meV per Mn below parallel spins. The list leaves out further states, from +88 up."]}}